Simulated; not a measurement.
{"property": "capture of carriers at a defect's level", "host": "silicon", "formula": "Si", "space_group": "Fd-3m", "defect": "Mg on a site of Si", "symbol": "Mg_Si", "level": "(-1/-2)", "series": ["Capture at the levels of Mg_Si in silicon", "Capture at the (-1/-2) level of Mg_Si in silicon, alone and with a neighbouring defect", "Capture at the (-1/-2) level of defects on a site of Si in silicon", "Capture at the (-1/-2) level of Mg on a group-IV site, in several hosts"], "method": "Every value is calculated by DFT, and not measured, in our plane-wave PAW DFT code. Each is under its method's name: the screened hybrid HSE06; DD-r²SCAN, which is r²SCAN with a share of 1/ε∞ = 0.089 of unscreened exact exchange; the middle-range hybrid HISS; or plain r²SCAN, whose gap is too narrow. The cell has 216 sites, on r²SCAN's lattice, with a shifted 2×2×2 k-mesh and smooth cutoffs centred on 300 eV (HSE06, DD-r²SCAN, HISS and r²SCAN). Each charge's start came from a search of many sites, shapes and spins in r²SCAN and HSE06. HSE06 relaxed those starts. To find two states that a downhill path joins, one charge's structure is then given the other charge and relaxed. Each method relaxed both states at those spins, and followed each along the line through the minima, with closed shells kept unpolarised. Lower electronic states were searched for at both minima's structures, and not at the other points. The points take a looser SCF tolerance than the default, which moved a test's energy by under 0.2 meV. Where the carrier leaves its orbital on the defect, the difference of the two curves is extended as a straight line. Levels have Kumagai and Oba's correction (Phys. Rev. B 89, 195205), and count from that method's own band edges. Cross-sections follow Alkauskas, Yan and Van de Walle (Phys. Rev. B 90, 075202), on each method's anharmonic curves. All take HSE06's electron–phonon coupling with the bands within 26 meV of the edge, uncorrected for the cell's charge, and a point charge's Sommerfeld factor at HSE06's harmonic mean mass. That analysis is by our own code. There is no spin–orbit coupling, dispersion term, vibrational entropy or narrowing of the gap by vibrations.", "lab_check": {"result": "This kind missed most of the marks that were set before it was compared with measurements. Only its levels passed. The figures are HSE06's, mostly for Si, Ge and GaN, and no gate oxide or silicon nitride was checked.", "levels": "Passed in HSE06 and DD-r²SCAN, and missed in the other two. 55 of 57 were found, and missed by 0.13 eV on average (10% of the gap), and by up to 0.67. DD-r²SCAN's missed by 0.13, HISS's by 0.18 and r²SCAN's by 0.28. Differences within a host missed by 0.14 eV, which is 90% of their mean size, though those over 0.2 eV had the right sign in 93% of pairs. The only three in oxides (Ga₂O₃ and ZnO) were all about 0.4 eV too shallow (34 to 71% of their depth). HSE06's gaps of GaN and AlN are 8% too narrow, and the other hybrids' 5 to 16% too wide. Oxides' gaps may be further off.", "relaxation_energies": "Missed. 20 were too large by 0.17 eV on average (53% of the measured mean), as an offset and not a factor, and the other hybrids' were larger still. In GaN about 0.07 eV of that comes from how the measured ones are defined. Changes within a host were good to 28%, and those over 0.1 eV had the right sign in 96% of pairs. Ten phonon energies were 37% too low, largely as they leave out the ions beyond the cell.", "light": "Missed. All 16 energies were too low, by 0.45 eV on average (17%; DD-r²SCAN's missed by 12% and HISS's by 11%) and by up to 1.3 in ZnO, though changes over 0.2 eV within a host all had the right sign. Ten widths in GaN were within 11% on average, but their order was unreliable.", "cross_sections": "Missed badly. 30 of 44 got a value. The 16 that release under three times their relaxation energy were off by a median factor of 10, and by up to 10⁵. The other 14 were off by a median factor of about 6,000, and by up to 10¹⁰ or more, nearly all too low, as were all 7 at attractive centres.", "barriers": "Missed. The cross-sections' own had a value for only 11, which missed by 0.02 eV on average, or as much as their size. Of the 16 classical barriers on the curves, 8 were under 0.1 eV, and the rest were 0.12 to 2.3 eV. So a high barrier or a small cross-section here doesn't show that the real capture is slow."}, "known_error": "A random sample, of 69 levels of 25 defects, was repeated in HSE06 in a cell about twice as large, at one k-point. In gaps over 2 eV the levels moved by 0.3% of the gap on average, the relaxation energies by 1.5% of their mean and the barriers by 5% of theirs. In narrower gaps those were 1.3%, 7% and 27%, the last mostly in a few cases. Cross-sections typically moved under twofold, but at worst by over 10⁵ (in Ge). By the later, fuller set of those repeats, about one in nine distances between the minima, and one in seven Huang–Rhys factors, moved by 10% or more. Searching 26 crossings in all coordinates changed their barriers by about 20% of their mean, and lowered 5 by over 0.1 eV. In a small cell, VASP's HSE06 repeated 172 sums of the two relaxation energies to 0.3% of their mean in the wider gaps, and to 0.5% in the narrower. In one more it ended in another electronic state, and was 55% higher. A barrier that rests on an extended curve is rough. Searching 47 defects again, with three times the random moves, found a state that was over 0.1 eV lower at 5 of their 154 stable charges (3%), all in oxides.", "definitions": "Q is the mass-weighted distance along the straight line from the higher charge's minimum (x = 0) to the lower's (x = 1). A charge's relaxation energy is its energy at the other's structure above its own minimum. Its phonon energy is from the cell's curvature along Q about that minimum, and its Huang–Rhys factor counts the phonons in its relaxation. A barrier on the curves is the least classical energy at which the two states meet, with the carrier at its band's edge. Tunnelling or a crossing off the line can make a real activation energy far lower, and a repulsive centre's field adds to it. Marcus's is (released − λ)²/4λ, for the mean relaxation energy λ, where the two are within twofold. A capture is inverted if it releases more than the final charge's relaxation energy. Light's energies are vertical ones, between the level and that band's edge. They're given where they lie in the gap and both charges keep the carrier on the defect, and don't show that it glows. A width is at half height, for a Gaussian. It takes one vibration along the line for all those in the cell, and so is narrower than they would give wherever soft and stiff ones both take part. A cross-section is for direct capture by many phonons alone, into one final structure, and is the coefficient over √(3kT/m), with the density-of-states mass. It leaves out capture through excited or hydrogen-like states, other vibrations, Auger capture and light, so a real one can be far larger. The carrier is taken to be in its band, though many oxides trap holes by themselves. A host's atom between the sites, with an empty site beside it, has sometimes just swung aside by about 1 Å, with its bonds whole. A small v is a vacancy.", "notes_with_values_in_HSE06_unless_they_name_another_method": ["Some of these results are doubtful; see the notes after them."], "band_gap_eV": {"HSE06": 1.14, "DD-r²SCAN": 1.15, "HISS": 1.42, "r²SCAN": 0.77}, "level_above_valence_band_eV": {"HSE06": 0.78, "DD-r²SCAN": 0.78, "HISS": 0.99, "r²SCAN": 0.59}, "distance_between_the_minima_u½Å": {"HSE06": 1.34, "DD-r²SCAN": 1.29, "HISS": 1.34, "r²SCAN": 1.19}, "longest_move_of_an_atom_Å": {"HSE06": 0.14, "DD-r²SCAN": 0.13, "HISS": 0.15, "r²SCAN": 0.12}, "states": [{"charge": -1, "net_spin_μB": 1, "structure_in_HSE06": "One Mg lies on a 4-fold site of Si, with 4 Si at 2.50 to 2.65 Å.", "relaxation_is_a_rough_one_from_an_extended_curve_in": "r²SCAN", "relaxation_energy_eV": {"HSE06": 0.15, "DD-r²SCAN": 0.12, "HISS": 0.19}, "phonon_energy_meV": {"HSE06": 26, "DD-r²SCAN": 26, "HISS": 28, "r²SCAN": 24}, "Huang_Rhys_factor": {"HSE06": 5.8, "DD-r²SCAN": 4.7, "HISS": 6.5, "r²SCAN": 2.6}}, {"charge": -2, "net_spin_μB": 0, "structure_in_HSE06": "One Mg lies on a 4-fold site of Si, with 4 Si at 2.50 Å.", "relaxation_energy_eV": {"HSE06": 0.16, "DD-r²SCAN": 0.16, "HISS": 0.2, "r²SCAN": 0.13}, "phonon_energy_meV": {"HSE06": 29, "DD-r²SCAN": 30, "HISS": 32, "r²SCAN": 29}, "Huang_Rhys_factor": {"HSE06": 5.6, "DD-r²SCAN": 5.3, "HISS": 6.1, "r²SCAN": 4.4}}], "electron_capture": {"reaction": "Mg_Si(-1) + e⁻ → Mg_Si(-2)", "centre": "repulsive", "energy_released_eV": {"HSE06": 0.36, "DD-r²SCAN": 0.37, "HISS": 0.43, "r²SCAN": 0.18}, "barrier_rests_on_an_extended_curve_in": "r²SCAN", "barrier_on_the_curves_eV": {"HSE06": 0.06, "DD-r²SCAN": 0.08, "HISS": 0.08, "r²SCAN": 0.01}, "Marcus's_barrier_eV": {"HSE06": 0.06, "DD-r²SCAN": 0.09, "HISS": 0.07}, "emitted_light_eV": {"HSE06": 0.19, "DD-r²SCAN": 0.21, "HISS": 0.23, "r²SCAN": 0.06}, "its_width_at_0_K_eV": {"HSE06": 0.15, "DD-r²SCAN": 0.15, "HISS": 0.18}, "absorbed_light_that_frees_the_carrier_eV": {"HSE06": 0.5, "DD-r²SCAN": 0.49, "HISS": 0.62}, "direct_multiphonon_cross_section_at_300_K_cm²": {"HSE06": 2.7e-17, "DD-r²SCAN": 1.8e-17, "HISS": 1.7e-17, "r²SCAN": 6.3e-17}, "its_range_among_the_hybrids_in_decades": 0.2, "in_HSE06": {"coupling_eV_per_u½Å": 0.012, "coupling_taken_at": "Mg_Si(-2)", "Sommerfeld_factor_at_300_K": 0.034, "coefficient_at_300_K_cm³_per_s": 5.7e-10, "cross_section_cm²": {"150 K": 4.6e-18, "450 K": 6.2e-17}, "its_activation_energy_near_300_K_eV": 0.06}}, "hole_capture": {"reaction": "Mg_Si(-2) + h⁺ → Mg_Si(-1)", "centre": "attractive", "energy_released_eV": {"HSE06": 0.78, "DD-r²SCAN": 0.78, "HISS": 0.99, "r²SCAN": 0.59}, "barrier_rests_on_an_extended_curve_in": "HSE06, DD-r²SCAN, HISS and r²SCAN", "barrier_on_the_curves_eV": {"HSE06": 0.99, "DD-r²SCAN": 1.02, "HISS": 1.31}, "Marcus's_barrier_eV": {"HSE06": 0.63, "DD-r²SCAN": 0.73, "HISS": 0.82}, "emitted_light_eV": {"HSE06": 0.63, "DD-r²SCAN": 0.66, "HISS": 0.8}, "its_width_at_0_K_eV": {"HSE06": 0.14, "HISS": 0.17}, "absorbed_light_that_frees_the_carrier_eV": {"HSE06": 0.95, "DD-r²SCAN": 0.94, "HISS": 1.18, "r²SCAN": 0.72}, "doubts_on_the_cross_section": "In HSE06 the capture releases over three times its relaxation energy, where one vibration gives far too little, and other routes usually take over. An attractive centre often captures much faster through its hydrogen-like states.", "direct_multiphonon_cross_section_at_300_K_cm²": {"HSE06": 9.4e-21, "DD-r²SCAN": 7.6e-21, "HISS": 2.4e-22}, "its_range_among_the_hybrids_in_decades": 1.6, "in_HSE06": {"coupling_eV_per_u½Å": 0.031, "coupling_taken_at": "Mg_Si(-1)", "Sommerfeld_factor_at_300_K": 14.0, "coefficient_at_300_K_cm³_per_s": 1.5e-13, "cross_section_cm²": {"150 K": 3.9e-22, "450 K": 1.3e-19}, "its_activation_energy_near_300_K_eV": 0.16}}, "agreement_between_methods": {"the_level_lies": {"in the gap's upper half": "HSE06, DD-r²SCAN, HISS and r²SCAN"}, "the_lower_barrier_on_the_curves_is": {"the electron's": "HSE06, DD-r²SCAN, HISS and r²SCAN"}, "the_electron's_capture_is": {"inverted": "HSE06, DD-r²SCAN, HISS and r²SCAN"}, "the_hole's_capture_is": {"inverted": "HSE06, DD-r²SCAN, HISS and r²SCAN"}, "range_of_λ_among_the_hybrids_as_percent_of_its_mean": 32}, "atoms_in_HSE06": {"orbital_that_takes_the_carrier": "By Löwdin's projections at x = 0.5 and one k-point, which can make like atoms differ, it has 44% on Si4 (mostly p), and 9% on the half of the atoms that is furthest from the defect.", "bonds_and_near_distances_that_change_most_Å_from_-1_to_-2": ["Si4–Mg1 2.655 → 2.500", "Si7–Si10 2.360 → 2.337", "Si11–Si8 2.360 → 2.337", "Si12–Si9 2.360 → 2.337", "Si2–Si6 2.338 → 2.320", "Si5–Si3 2.338 → 2.320"], "columns": "atom | place at x = 0, in Å from the defect's middle | move to x = 1, in Å | moments at x = 0 and 1, in μB", "nearest_atoms": ["Mg1 | 0.00 0.00 0.00 | 0.01 -0.01 -0.01 | 0.10 0.00", "Si1 | -1.42 -1.49 1.42 | -0.01 0.04 0.01 | 0.03 0.00", "Si2 | 1.49 1.42 1.42 | -0.04 0.02 0.02 | 0.03 0.00", "Si3 | -1.42 1.42 -1.49 | -0.02 0.02 0.04 | 0.03 0.00", "Si4 | 1.53 -1.53 -1.53 | -0.08 0.08 0.08 | 0.36 0.00", "Si5 | -2.72 2.72 -0.04 | -0.02 0.02 0.01 | 0.01 0.00", "Si6 | 0.04 2.72 2.72 | -0.01 0.02 0.02 | 0.01 0.00", "Si7 | 2.75 -2.75 0.03 | 0.00 0.00 -0.06 | 0.04 0.00", "Si8 | -0.03 -2.75 -2.75 | 0.06 0.00 0.00 | 0.04 0.00", "Si9 | 2.75 0.03 -2.75 | 0.00 -0.07 0.00 | 0.04 0.00", "Si10 | 4.11 -4.10 -1.36 | 0.01 -0.01 0.00 | 0.04 0.00", "Si11 | 1.36 -4.10 -4.11 | 0.00 -0.01 -0.01 | 0.04 0.00", "Si12 | 4.11 -1.36 -4.11 | 0.01 0.00 -0.01 | 0.04 0.00"]}, "curves_in_HSE06": {"columns": "x | Q in u½Å | the cell's energy in eV above its own minimum, of Mg_Si(-1) | of Mg_Si(-2). Brackets mark a point that the curve leaves out, as one charge's electrons are changing their state there or before it, and a dash one that wasn't obtained.", "points": ["-4.99 | -6.70 | 2.669 | –", "-3.48 | -4.67 | 1.361 | (1.950)", "-2.12 | -2.85 | 0.565 | (1.169)", "-0.98 | -1.31 | 0.131 | 0.561", "0.00 | 0.00 | 0.000 | 0.163", "0.25 | 0.34 | 0.009 | 0.095", "0.50 | 0.67 | 0.036 | 0.043", "0.75 | 1.01 | 0.083 | 0.011", "1.00 | 1.34 | 0.149 | 0.000", "1.89 | 2.54 | (0.299) | 0.161", "2.69 | 3.62 | – | 0.633", "3.45 | 4.63 | – | 1.432", "4.18 | 5.62 | – | 2.636"]}, "host_crystal": {"primitive_cell_Å": ["0.0000 2.7221 -2.7221", "-2.7221 -2.7221 0.0000", "0.0000 2.7221 2.7221"], "supercell_matrix": [[-3, -6, -3], [-3, 0, 3], [-3, 0, -3]], "nearest_image_Å": 16.3, "means_over_directions_in_HSE06": {"optical_permittivity": 11.22, "static_permittivity": 11.2}, "masses_of_one_band_and_valley_in_HSE06": {"electron": {"density_of_states": 0.32, "harmonic_mean": 0.26}, "hole": {"density_of_states": 0.57, "harmonic_mean": 0.22}}}, "notes_on_the_results": {"notes_with_values_in_HSE06_unless_they_name_another_method": ["In DD-r²SCAN the carrier changes its orbital on the defect between the minima. The curves keep to one orbital, so barriers beyond that change are less sure."]}, "run_times": ["HSE06 relaxation and search for lower electronic states in our DFT code, 3 runs (216 atoms): 29 to 42 s each on one H200.", "HSE06 in our DFT code: both charges' relaxations, the points of both curves, and the searches for lower electronic states (216 atoms): 316 s on one H200.", "HSE06 relaxation of the perfect supercell, and band edges in the primitive cell, in our DFT code (216 atoms): 23 s on one H200.", "HSE06 electron–phonon couplings with the band edges in our DFT code (216 atoms): 218 s on one H200.", "DD-r²SCAN in our DFT code: both charges' relaxations, the points of both curves, and the searches for lower electronic states (216 atoms): 338 s on one H200.", "DD-r²SCAN relaxation of the perfect supercell, and band edges in the primitive cell, in our DFT code (216 atoms): 19 s on one H200.", "HISS in our DFT code: both charges' relaxations, the points of both curves, and the searches for lower electronic states (216 atoms): 241 s on one H200.", "HISS relaxation of the perfect supercell, and band edges in the primitive cell, in our DFT code (216 atoms): 29 s on one H100.", "r²SCAN in our DFT code: both charges' relaxations, the points of both curves, and the searches for lower electronic states (216 atoms): 1,443 s on 32 vCPUs (AMD EPYC).", "r²SCAN relaxation of the perfect supercell, and band edges in the primitive cell, in our DFT code (216 atoms): 36 s on 32 vCPUs (AMD EPYC)."]}